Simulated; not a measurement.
{"formula": "La3ScSb4", "space_group": "P2/c", "property": "relaxed structure and formation energy", "method": {"name": "r²SCAN+rVV10", "program": "dft"}, "notes": ["A learned potential took the relaxation's first steps, and DFT finished it. No distortion of lower symmetry was looked for, except any that an order of spins or orbitals brings, so the crystal may be unstable against one.", "The values with spin–orbit coupling rest on a further run, with no atom moved. All the others leave it out.", "The hull is built from a list of measured and predicted phases of these elements, in the same method. Most of those were relaxed by a learned potential and then loosely by DFT, which in a few left the potential's cell as it was.", "In our tests the cohesive energies of 22 transition metals missed by 0.4 eV per atom on average, and a compound carries its elements' errors in proportion.", "The states at the Fermi level are averaged over about 0.1 eV.", "A label such as La1 counts that element's sites, in the structure's order.", "The formation energy is relative to double hcp La, hcp Sc (ferromagnetic in r²SCAN+rVV10, unlike the real metal; the moments lower that metal by about 40 meV per Sc atom) and rhombohedral Sb.", "Our list of phases has no other structure of this formula, so none was compared."], "structure": {"cell": {"a": 7.802, "b": 9.026, "c": 7.819, "beta": 109.53}, "sites": [["La", "2e", 0, 0.1235, 0.25], ["La", "2e", 0, 0.6284, 0.25], ["La", "2f", 0.5, 0.3725, 0.25], ["Sc", "2f", 0.5, 0.8764, 0.25], ["Sb", "4g", 0.2584, 0.3657, 0.5098], ["Sb", "4g", 0.2697, 0.1144, 0.9994]], "relaxed_in": "r²SCAN+rVV10", "before_relaxation": {"source": "a calculated one from the Alexandria database", "space_group": "P2/c", "cell": {"a": 7.817, "b": 9.057, "c": 7.838, "beta": 109.55}, "sites": [["La", "2e", 0, 0.1235, 0.25], ["La", "2e", 0, 0.6285, 0.25], ["La", "2f", 0.5, 0.3726, 0.25], ["Sc", "2f", 0.5, 0.876, 0.25], ["Sb", "4g", 0.2586, 0.3658, 0.5096], ["Sb", "4g", 0.2695, 0.1144, 0.9996]]}}, "values": {"formation_energy_eV_per_atom": -1.372, "energy_above_hull_meV_per_atom": 50, "cohesive_energy_eV_per_atom": 4.88, "band_gap_eV": 0.0, "states_at_fermi_level_per_eV_per_atom": 0.09, "unenhanced_sommerfeld_coefficient_mJ_per_K2_per_mol_of_atoms": 0.22, "density_g_per_cm3": 6.07, "volume_Å3_per_atom": 32.43, "magnetic_order": "none", "formation_energy_with_spin_orbit_eV_per_atom": -1.377, "band_gap_with_spin_orbit_eV": 0.0, "states_at_fermi_level_with_spin_orbit_per_eV_per_atom": 0.1, "dimensions_of_bonding": 3, "is_polar": false, "nearest_neighbours_Å": {"Sc–Sb": 3.05, "La–Sb": 3.18}, "neighbours": {"La1": "6 Sb (2 at 3.18, 2 at 3.20 and 2 at 3.32 Å) [octahedron, angles 86 to 95°]", "La2": "6 Sb (2 at 3.18, 2 at 3.30 and 2 at 3.33 Å) [octahedron, angles 86 to 93°]", "La3": "6 Sb (2 at 3.18, 2 at 3.20 and 2 at 3.21 Å) [octahedron, angles 85 to 94°]", "Sc": "6 Sb (2 at 3.05, 2 at 3.06 and 2 at 3.08 Å) [octahedron, angles 85 to 93°]", "Sb1": "1 Sc at 3.08 Å and 5 La at 3.18 to 3.33 Å", "Sb2": "2 Sc at 3.05 and 3.06 Å and 4 La (2 at 3.18, 1 at 3.30 and 1 at 3.32 Å)"}, "lowest_mixture_of_other_formulas": [{"formula": "LaSb", "space_group": "Fm-3m", "share_of_atoms": 0.75, "formation_energy_eV_per_atom": -1.52, "structure_is_from": "the Materials Project"}, {"formula": "ScSb", "space_group": "Fm-3m", "share_of_atoms": 0.25, "formation_energy_eV_per_atom": -1.13, "structure_is_from": "the Materials Project"}], "energy_above_that_mixture_meV_per_atom": 50}, "notes_on_the_results": {"notes": ["No lower state came from starting with parallel spins.", "It has no gap, as the valence and conduction bands overlap, by at least 0.37 eV.", "With spin–orbit coupling it has no gap, as the valence and conduction bands overlap by at least 0.54 eV. Without it there is none, as they overlap by at least 0.37 eV. The two overlaps come from different k-points, so a change in them needn't all be the coupling's."], "on_the_method": {"known_error": "On compounds with a large volume per atom in our tests, it missed measured formation enthalpies by 0.06 eV per atom and volumes by 1.7% on average. Its competing phases and elements may have used any of our builds. Put on one zero, their energies agreed within 0.13 meV per atom in nine of ten, but about one magnetic run in fifty ended in another state."}}, "run_times": {"relaxation_and_ground_state": ["The learned potential PET-MAD, first guess at the structure, which DFT may not use (16 atoms): 18 s on 4 vCPUs (AMD EPYC).", "r²SCAN+rVV10 single point (16 atoms, 16 k-points, spin-polarised): 47 s on 4 vCPUs (Intel Xeon).", "r²SCAN+rVV10 single point, 4 runs (16 atoms): from 9 s (60 k-points, light settings) to 39 s (192 k-points) on 16 vCPUs (Intel Xeon), summing to 90 s.", "r²SCAN+rVV10 relaxation (16 atoms, 72 k-points, 4 steps): 27 s on 16 vCPUs (Intel Xeon).", "r²SCAN+rVV10 single point with band energies, 3 runs (16 atoms, 90 k-points): from 13 s (bands at 10 k-points) to 21 s (bands at 154 k-points) on 16 vCPUs (AMD EPYC), summing to 52 s.", "r²SCAN+rVV10 single point with density of states (16 atoms, 40 k-points, 320-point k-mesh for the density of states): 52 s on 16 vCPUs (Intel Xeon).", "r²SCAN+rVV10+SOC single point with density of states (16 atoms, 40 k-points, 320-point k-mesh for the density of states): 2.3 min on 16 vCPUs (Intel Xeon).", "r²SCAN+rVV10+SOC single point with band energies (16 atoms, 40 k-points, bands at 15 k-points): 29 s on 16 vCPUs (AMD EPYC).", "Together these used 1.8 vCPU-hours."]}}